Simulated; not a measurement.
{"formula": "Ag3NSeO3", "space_group": "R3c", "property": "point defect", "of": {"defect": "Sr on Ag's site"}, "method": {"name": "HSE06 supercell at one k-point, with the atoms held where r²SCAN left them after a search in PBEsol, and corrected for its size", "program": "VASP 6.6.1, with our DFT code for the band gap and the permittivities, and pydefect 0.10.1 for the correction", "known_error": "Twenty donors' levels were 0.13 eV from measured ones on average, but the eight deeper than 0.1 eV were 0.3 off and the worst 1.2."}, "notes": ["Charges from +1 to −1 were calculated, in a supercell of 64 atoms whose images lie 10.5 Å apart. There, at one mean-value k-point, away from Γ, VASP relaxed ten defect structures with PBEsol, and then, with r²SCAN, the best at each charge that the defect held. A relaxation stops, often at its first step in the second functional, once it is predicted to gain under 4 meV more in the first or 8 meV in the second, and that gain is counted. One that runs out of steps may have up to 50 meV left. The size correction (after Kumagai and Oba) uses a static permittivity of 8.1 to 10.6 by axis.", "Only the nearest neighbours are listed, so longer bonds may be left out.", "A shallow level's depth isn't the hybrid's own, since the model takes its mass and permittivity from the study in r²SCAN.", "The remaining notes are on the crystal's structure and ground state.", "r²SCAN puts Cu's and Ag's filled d levels too high, so such a compound's gap is typically 0.8 to 1.5 eV too narrow, and can close."], "caution": "Some of these results are doubtful; see the notes after them.", "structure": {"cell": {"a": 8.462, "c": 11.555}, "sites": [["Ag", "18b", 0.0609, 0.2614, 0], ["N", "6a", 0, 0, 0.068], ["Se", "6a", 0, 0, 0.2174], ["O", "18b", 0.0733, 0.2086, 0.2726]], "relaxed_in": "r²SCAN", "starting_structure": "a measured one from the Crystallography Open Database"}, "values": {"host_band_gap_eV": 1.85, "stable_charges": [1, 0], "transition_levels": [{"charges": "+1/0", "above_valence_band_eV": 1.77, "below_conduction_band_eV": 0.08, "kind": "shallow donor"}]}, "ground_state": {"method": "r²SCAN", "program": "our DFT code", "energy_above_hull_meV_per_atom": 327, "magnetic_order": "none"}, "notes_on_the_results": {"notes": ["VASP then ran HSE06 on two of the defect's structures and on the perfect cell, with the atoms held. Those are the states that were stable in r²SCAN or might become so, and the hybrid hasn't tested any other charge. The valence-band top is the perfect cell's highest level, moved by r²SCAN's step from its k-point to the true top, and the gap of 1.9 eV is HSE06's by our DFT code.", "As the Fermi level rises through the gap, the defect's charge goes from +1 to 0. (+1/0) is shallow: no deeper state of its electron was found, and a hydrogen-like model with a calculated band mass of 0.47 free-electron masses binds it by roughly 0.082 eV. No negative state was found to be stable in the gap.", "Counting from the valence-band top, the study from r²SCAN's energies, in the same gap, has (+1/0) shallow, about 0.082 eV from the conduction-band bottom by a hydrogen-like model.", "At a charge of +1, it has 5 O at 2.52 to 2.81 Å and 1 N at 2.57 Å, where Ag had 1 N at 2.15 Å and 2 O at 2.18 to 2.78 Å.", "In HSE06 some of the charge is in a band at a charge of 0, so that state is left out.", "At a charge of −1 the extra electrons spread widely from each of the search's usual starting structures that settled in PBEsol, whose conduction band lies too low. So four distorted starting structures were relaxed again at a k-point where that band lies 0.95 eV higher. None gave a settled structure with those electrons localised in the gap. A DX centre isn't ruled out.", "These further numbers aren't settled. A state at a charge of 0 isn't counted, since some of the charge is in a band. If it is counted, then by HSE06's own states, at +1 and 0, (+1/0) lies 0.39 eV inside the conduction band. The energy of so spread an electron depends on the cell. At its one k-point, the perfect crystal's lowest empty level lies 0.52 eV above the conduction-band bottom, and the electron gains up to 0.14 eV by exchange with itself."]}, "run_times": {"this_property": ["Our DFT code, r²SCAN single point (16 atoms, 50 k-points): 12 s on 4 vCPUs (AMD EPYC).", "Our DFT code, HSE06 single point (16 atoms, 80 k-points): 56 s on 16 vCPUs (AMD EPYC).", "Our DFT code, r²SCAN single point with band energies (16 atoms, 108 k-points, bands at 4 k-points): 10 s on 4 vCPUs (AMD EPYC).", "Our DFT code, r²SCAN DFPT Γ-point phonons, permittivity and Born charges with their ground state (16 atoms, 108 k-points, further k-points of its own for the field's response): 1.9 min on 16 vCPUs (AMD EPYC).", "pydefect, finite-size charge corrections, 10 runs: 2 to 3 s each on 4 vCPUs, summing to 28 s.", "Its runs, timed or not, include those on the perfect crystal, and the semilocal search for the defect's structures."]}}